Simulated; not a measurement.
{"formula": "BiCrHfO6", "space_group": "P4_2nm", "property": "electric field gradients and quadrupole couplings", "method": {"name": "r²SCAN+U (U = 1 eV on Cr)", "program": "dft", "known_error": "In our tests on 74 crystals, none a known magnet or with a U, 83 quadrupole couplings lay typically 10% from the measured ones, but small ones can be far off, and in four salts with nearly degenerate d orbitals Fe's Mössbauer splittings were mostly 1.6 to 3 times too large."}, "notes": ["The gradients are for atoms at rest. Vzz is the tensor's principal value of largest size. A coupling is the size of eQVzz/h, for the isotope's tabulated quadrupole moment Q (Stone, IAEA, INDC(NDS)-0833, 2021, and for Bi arXiv:2503.19488). A site's number counts its element's sites in the structure's order. The gradients are calculated with harder PAW data than usual, which can change the gradients at elements other than Bi by about a tenth.", "Spin–orbit coupling is left out, which can move the gradients at and beside Bi and Hf. In our tests it moved some heavy elements' by next to nothing, and Bi's in Bi₂Se₃ by over half.", "The gradients are those of the magnetic state, whose order, uneven filling of the orbitals or slight distortion can give a site a gradient or an asymmetry that the structure's symmetry forbids. Where it makes a site's atoms differ, the largest is given. An NQR line leaves out the hyperfine field of that order, which would split it.", "The remaining notes are on the crystal's structure and ground state.", "In our tests on oxides, the gap in r²SCAN with a U missed measured ones by 0.5 eV on average, and was about as often too wide as too narrow.", "r²SCAN+U can choose the wrong magnetic order, or give one to a crystal that really has none."], "caution": "Some of these results are doubtful; see the notes after them.", "structure": {"cell": {"a": 4.774, "c": 9.553}, "sites": [["Bi", "2a", 0, 0, 0], ["Cr", "2a", 0, 0, 0.3336], ["Hf", "2a", 0, 0, 0.6656], ["O", "4c", 0.1884, 0.1884, 0.4962], ["O", "4c", 0.1912, 0.1912, 0.1749], ["O", "4c", 0.203, 0.203, 0.8315]], "relaxed_in": "r²SCAN+U (U = 1 eV on Cr)", "starting_structure": "a calculated one from the Alexandria database"}, "values": {"sites": {"Bi": {"Vzz_1e21_V_per_m2": -11.3, "asymmetry": 0.86, "Vzz_axis": "along c", "isotope": "209Bi", "quadrupole_coupling_size_MHz": 115, "highest_NQR_line_MHz": 18.0}, "Cr": {"Vzz_1e21_V_per_m2": 1.17, "asymmetry": 0.9, "isotope": "53Cr", "quadrupole_coupling_size_MHz": 4.25, "highest_NQR_line_MHz": 2.4}, "Hf": {"Vzz_1e21_V_per_m2": 13.1, "asymmetry": 0.72, "isotope": "177Hf", "quadrupole_coupling_size_MHz": 1067, "highest_NQR_line_MHz": 216}, "O1": {"Vzz_1e21_V_per_m2": 9.24, "asymmetry": 0.59, "isotope": "17O", "quadrupole_coupling_size_MHz": 5.72, "highest_NQR_line_MHz": 1.62}, "O2": {"Vzz_1e21_V_per_m2": 9.09, "asymmetry": 0.84, "isotope": "17O", "quadrupole_coupling_size_MHz": 5.63, "highest_NQR_line_MHz": 1.53}, "O3": {"Vzz_1e21_V_per_m2": 9.95, "asymmetry": 0.73, "isotope": "17O", "quadrupole_coupling_size_MHz": 6.16, "highest_NQR_line_MHz": 1.7}}}, "ground_state": {"method": "r²SCAN+U", "program": "dft", "energy_above_hull_meV_per_atom": 115, "magnetic_order": "antiferromagnetic"}, "notes_on_the_results": {"notes": ["By Löwdin's projections, Bi's p orbital along the axis of Vzz holds 0.55 electrons, and the two across it 0.55 each on average. These counts move charge from anions to cations, so they compare only between sites with like neighbours, and to about 0.03 electron. In our tests an imbalance of under 0.2 electron followed the gradient poorly.", "Where the asymmetry is near 1, Vzz's sign and axis say little."]}, "run_times": {"this_property": ["r²SCAN+U single point with electric field gradients (36 atoms, 100 k-points, spin-polarised, 800 eV cutoff): 78 s on 16 vCPUs (AMD EPYC).", "r²SCAN+U single point (36 atoms, 100 k-points, spin-polarised): 42 s on 16 vCPUs (AMD EPYC).", "Together these used 32 vCPU-minutes."]}}